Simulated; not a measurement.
{"formula": "Na2CaThSe4", "space_group": "P2/m", "property": "band gap", "method": {"name": "HSE06, without phonons or spin–orbit coupling, but for the values that name the coupling", "program": "dft", "known_error": "In our tests on 150 semiconductors to which it gave 1 to 4 eV, HSE06 missed the measured gap by 0.3 eV on average, and was up to about 1 eV too narrow in ionic ones."}, "notes": ["HSE06's band edges were sought on its k-mesh, at points where the ground state's bands lie at or near their edges, and where its own levels pointed to a narrower gap. So a place that symmetry doesn't fix is usually taken from those bands, and is only rough.", "The change that spin–orbit coupling makes to the gap is from HSE06 made self-consistent with it.", "In our tests on 16 gaps under 4 eV, HSE06 with the coupling was 0.2 eV narrower than measured on average, and it can be 1 eV narrower in an ionic crystal.", "Coordinates of k are in the reciprocal axes of the conventional cell."], "values": {"band_gap_eV": 2.67, "gap_type": "indirect, but nearly direct", "valence_top_at": "near k = (0.23, 0.05, −0.13)", "conduction_bottom_at": "Γ", "least_direct_gap_eV": 2.69, "least_direct_gap_at": "Γ", "band_gap_with_spin_orbit_eV": 2.59, "gap_type_with_spin_orbit": "direct, or nearly so", "least_direct_gap_with_spin_orbit_eV": 2.59}, "structure": {"cell": {"a": 7.284, "b": 4.262, "c": 7.259, "beta": 109.34}, "sites": [["Na", "1a", 0, 0, 0], ["Na", "1e", 0.5, 0.5, 0], ["Ca", "1f", 0, 0.5, 0.5], ["Th", "1g", 0.5, 0, 0.5], ["Se", "2m", 0.2513, 0, 0.7356], ["Se", "2n", 0.2588, 0.5, 0.261]], "relaxed_in": "r²SCAN+rVV10", "starting_structure": "a calculated one from the Alexandria database"}, "ground_state": {"method": "r²SCAN+rVV10", "program": "dft", "energy_above_hull_meV_per_atom": 12, "band_gap_eV": 2.31, "band_gap_with_spin_orbit_eV": 2.24, "magnetic_order": "none"}, "notes_on_the_results": {"notes": ["At their nearest, the two edges' k-points lie 0.22 Å⁻¹ apart."]}, "run_times": {"this_property": ["HSE06 single point with band energies, 2 runs (8 atoms): 7 s (16 k-points, bands at 1 k-point) and 29 s (48 k-points, bands at 5 k-points) on 16 vCPUs.", "HSE06+SOC single point with band energies (8 atoms, 16 k-points, bands at 1 k-point): 56 s on 16 vCPUs (AMD EPYC).", "Together these used 25 vCPU-minutes."]}}